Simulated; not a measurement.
{"formula": "Bi3Mg2Nb3O14", "space_group": "R-3m", "property": "refractive index and optical absorption", "method": {"name": "r²SCAN by independent particles, moved to HSE06's gap, without excitons, local fields, phonons or spin–orbit coupling", "program": "dft", "known_error": "In our tests on 54 crystals with direct gaps over 1.2 eV, it missed the refractive index measured below the gap by 3% on average, while Abbe numbers were about a quarter too high, and absorption near the edge was often only half the measured."}, "notes": ["If p, d or f levels of Bi form a band edge, spin–orbit coupling mixes them, which can brighten a weak or forbidden transition, though not one that parity forbids.", "The onsets share the error of HSE06's gap. In our tests on 25 oxides of early transition metals to which it gave 2 to 4 eV, HSE06 missed the measured gap, mostly an edge of absorption, by 0.4 eV on average, and was usually too wide.", "Coordinates of k are in the reciprocal axes of the conventional cell.", "The remaining notes are on the crystal's structure and ground state.", "With spin–orbit coupling a gap in r²SCAN is usually too narrow, so it needn't be nearer the real one than the gap without."], "caution": "Some of these results are doubtful; see the notes after them.", "values": {"refractive_index_at_long_wavelengths": 2.4, "electronic_permittivity": 5.77, "refractive_index_at_589_nm": 2.52, "refractive_index_at_589_nm_by_polarisation": {"across c": 2.46, "along c": 2.64}, "birefringence_at_long_wavelengths": 0.139, "birefringence_at_589_nm": 0.179, "abbe_number": 15, "onset_of_direct_absorption_at_1_per_μm_eV": 3.69, "onset_above_band_gap_eV": 0.25, "onset_of_direct_absorption_at_10_per_μm_eV": 3.91, "direct_absorption_at_589_nm_per_μm": 0, "efficiency_of_an_ideal_solar_cell_0.5_μm_thick_by_direct_absorption_percent": 0.6}, "structure": {"cell": {"a": 7.447, "c": 17.601}, "sites": [["Bi", "9d", 0.5, 0, 0.5], ["Mg", "3a", 0, 0, 0], ["Mg", "3b", 0, 0, 0.5], ["Nb", "9e", 0.5, 0, 0], ["O", "6c", 0, 0, 0.1109], ["O", "18h", 0.1307, 0.8693, 0.6858], ["O", "18h", 0.1444, 0.8556, 0.4434]], "relaxed_in": "r²SCAN", "starting_structure": "a calculated one from the Materials Project"}, "ground_state": {"method": "r²SCAN", "program": "dft", "energy_above_hull_meV_per_atom": 68, "magnetic_order": "none"}, "notes_on_the_results": {"notes": ["Every transition is moved up by 0.70 eV, which makes the least direct gap 3.44 eV, as in HSE06. That is also its band gap.", "The transition across r²SCAN's least direct gap, at the zone-boundary point k = (0, 0, 1.5), is forbidden or nearly so: its Kane energy 2|p|²/m is under 0.01 eV. The first transition at that point whose mean Kane energy is 1 eV or more lies 0.25 eV higher.", "The polarisations' onsets lie close together: their spread, from where one reaches 1 per μm to where all do, is 0.01 eV.", "Up to 10 eV, the mean ε₂, smoothed by 0.1 eV, has peaks of 6.9 at 4.5 eV and 8.2 at 5.2 eV.", "Spin–orbit coupling, which is left out, narrows the least direct gap by 0.59 eV, and may move the onsets by as much. A solar cell's efficiency could be far from this one.", "The remaining notes are on the crystal's structure and ground state.", "Without spin–orbit coupling, a wide gap in r²SCAN of an oxide of Bi is typically within about 10% of the measured edge of absorption."]}, "run_times": {"this_property": ["HSE06 single point with band energies (22 atoms, 50 k-points, bands at 2 k-points): 38 s on 16 vCPUs (AMD EPYC).", "r²SCAN single point with independent-particle optics (22 atoms, 4×4×4 k-mesh, 172 bands, k·p interpolation between the k-points): 92 s on 4 vCPUs (AMD EPYC).", "r²SCAN single point with independent-particle optics (22 atoms, 4×4×4 k-mesh, 1 k-point for the optics, 49 empty bands): 22 s on 4 vCPUs (AMD EPYC).", "Together these used 18 vCPU-minutes."]}}